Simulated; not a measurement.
{"formula": "Ba2LaTaO6", "space_group": "R-3", "property": "Seebeck coefficient against doping and temperature", "of": {"carriers": "electrons"}, "method": {"name": "Boltzmann equation at a constant relaxation time, on r²SCAN's bands with spin–orbit coupling", "program": "The DFT code and BoltzTraP2 26.3.1", "known_error": "In our only tests with gaps over 1 eV in r²SCAN, on three oxides and TiCoSb, whose gaps reach 2.2 eV, it fell short of all 14 measured coefficients, typically by a third."}, "notes": ["BoltzTraP2 interpolated the bands from 333 k-points that symmetry leaves distinct, and misses further points near the edges by about 2 meV.", "Each mass is that of one parabolic band with as many electrons and the same conductivity or Seebeck coefficient.", "The values without an axis are for grains of all orientations side by side.", "While one sign of carrier conducts, the coefficient depends on how the relaxation time changes with energy, and not on its length. The second set of values has scattering in proportion to the density of states, which in doped crystals missed measurements by more, nearly always falling short, and sometimes had the wrong sign.", "Doping only moves the Fermi level in the static crystal's bands, which is crude at 10²¹ per cm³. Phonon drag and polarons are left out, and whether the crystal can be so doped or so heated isn't calculated.", "The remaining notes are on the crystal's structure and ground state.", "In a wide-gap oxide of Ti, V, Nb, Ta, Mo or W, the gap in r²SCAN is typically 0 to 15% below the measured edge of absorption, by our tests."], "caution": "Some of these results are doubtful; see the notes after them.", "structure": {"cell": {"a": 6.156, "c": 14.806}, "sites": [["Ba", "6c", 0, 0, 0.2525], ["La", "3a", 0, 0, 0], ["Ta", "3b", 0, 0, 0.5], ["O", "18f", 0.034, 0.4571, 0.2444]], "relaxed_in": "r²SCAN", "starting_structure": "a calculated one from the Materials Project"}, "values": {"net_doping_per_cm3": [1e+18, 1e+19, 1e+20, 1e+21], "seebeck_coefficient_microvolt_per_K": {"300 K": [-625, -431, -260, -98], "600 K": [-736, -538, -341, -151], "900 K": [-776, -577, -379, -183]}, "seebeck_coefficient_with_scattering_by_density_of_states_microvolt_per_K": {"300 K": [-458, -266, -117, -82], "600 K": [-635, -438, -256, -124], "900 K": [-716, -518, -325, -155]}, "seebeck_coefficient_by_axis_microvolt_per_K": {"a": {"300 K": [-624, -430, -260, -98], "600 K": [-736, -537, -341, -151], "900 K": [-775, -577, -379, -183]}, "c": {"300 K": [-626, -432, -262, -98], "600 K": [-737, -538, -342, -151], "900 K": [-776, -578, -380, -184]}}, "conductivity_over_relaxation_time_1e18_per_ohm_m_s": {"300 K": [0.027, 0.27, 2.7, 27], "600 K": [0.027, 0.27, 2.7, 26], "900 K": [0.026, 0.26, 2.6, 25]}, "conductivity_over_relaxation_time_by_axis_1e18_per_ohm_m_s": {"a": {"300 K": [0.027, 0.27, 2.7, 27], "600 K": [0.026, 0.26, 2.6, 26], "900 K": [0.025, 0.25, 2.5, 24]}, "c": {"300 K": [0.028, 0.28, 2.8, 28], "600 K": [0.028, 0.28, 2.8, 27], "900 K": [0.027, 0.27, 2.7, 26]}}, "fermi_level_above_the_conduction_band_bottom_eV": {"300 K": [-0.1, -0.04, 0.03, 0.13], "600 K": [-0.28, -0.16, -0.04, 0.12], "900 K": [-0.48, -0.3, -0.12, 0.09]}, "conductivity_mass_in_electron_masses": {"300 K": [1.0, 1.0, 1.0, 1.0], "600 K": [1.1, 1.1, 1.1, 1.1], "900 K": [1.1, 1.1, 1.1, 1.1]}, "seebeck_mass_in_electron_masses": {"300 K": [2.8, 2.9, 3.4, 3.5], "600 K": [3.3, 3.3, 3.3, 3.1], "900 K": [3.0, 3.0, 2.9, 2.8]}, "highest_power_factor_over_relaxation_time_1e10_W_per_m_K2_s": {"300 K": 30, "600 K": 60, "900 K": 84}, "doping_at_that_power_factor_per_cm3": {"300 K": 5e+20, "600 K": 8e+20, "900 K": 1e+21}, "seebeck_coefficient_at_that_power_factor_microvolt_per_K": {"300 K": -146, "600 K": -166, "900 K": -183}, "gap_of_these_bands_eV": 4.16}, "ground_state": {"method": "r²SCAN", "program": "dft", "energy_above_hull_meV_per_atom": 0, "magnetic_order": "none"}, "notes_on_the_results": {"notes": ["The bands have a gap of 4.16 eV, against a gap of 4.21 eV without spin–orbit coupling. r²SCAN puts empty f bands too low and filled ones too high, so these results would be unreliable if the narrow f bands of La lay near a band edge, which this calculation doesn't tell.", "Within 0.3 eV of their bottom, the conduction bands have minima at Γ (one valley), at the zone-boundary point k = (0, 0.5, 1) (3 valleys, 0.07 eV higher) and at Γ (one valley, 0.10 eV higher). Here k is in the reciprocal axes of the conventional cell. Valleys with a barrier of under 15 meV between them count as one.", "The highest power factor is sought among the dopings of 10¹⁷ to 10²¹ per cm³ that give the coefficient the carriers' own sign, and leave the Fermi level within 0.5 eV of the gap. At 900 K it is still rising at one of those limits."]}, "run_times": {"this_property": ["r²SCAN+SOC single point with band energies, 3 runs (10 atoms, 4×4×4 k-mesh): from 11 s (bands at 40 k-points) to 42 s (bands at 260 k-points) on 16 vCPUs (AMD EPYC), summing to 70 s.", "BoltzTraP2, band interpolation and Boltzmann transport (10 atoms, 14 bands, 333 irreducible k-points): 7 s on 4 vCPUs (AMD EPYC).", "BoltzTraP2, band interpolation and search for valleys (10 atoms, 14 bands, 333 irreducible k-points): 3 s on 4 vCPUs (AMD EPYC).", "Together these used 19 vCPU-minutes."]}}